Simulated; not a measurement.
{"property": "core-level binding energies and their shifts (XPS)", "surface": "bare Ni(111)", "species": "What this step leaves on the surface.", "step": "Dissociative adsorption, on bare Ni(111): N₂H₄ dissociates at its N–N bond", "equation": "N₂H₄ → NH₂* + NH₂*", "notation": "A star marks what is bound to the surface.", "molecules": ["N₂H₄, hydrazine"], "structure_from": "r²SCAN+rVV10 in our DFT code relaxed it, after a search with a learned potential. In that functional the step's energy is -3.08 eV, where a negative one is downhill. That doesn't show that the step occurs, and the product may have lower forms.", "series": ["Core levels after a step on several surfaces: N₂H₄ dissociates at its N–N bond, changing the surface"], "slab": "The slab was cut from the bulk crystal, with 4 atomic layers. The lowest 2 are held at the bulk's places. Here its cell has 64 Ni, 2 N and 4 H in all, on 0.83 nm², which makes 1.20 of the added species per nm².", "definition": "A binding energy is the energy that takes one electron out of that atom's core shell, with the other electrons relaxed and the nuclei held, as in the main line of an X-ray photoelectron spectrum (XPS). It counts from the Fermi level. For a shift from a gas, the clean face's work function is added. A shift is this line less the other, so that a positive one is a higher binding energy. Its initial-state part is the change in the depth of the shell's Kohn–Sham level without a hole, and its final-state part is the rest, which is negative where the hole is better screened. Satellites, multiplets and vibrations are left out.", "method": "Plane-wave PAW DFT in VASP 6.6.1, in r²SCAN, RPBE and PBEsol, all on that one structure, with a cutoff of 450 eV, real-space projectors, Gaussian smearing of 0.15 eV, a shifted 3×3 mesh, and the Coulomb kernel cut off across the vacuum. The PAW files are Ni, N_GW and H. Each energy is the difference of two self-consistent total energies, with and without the hole (ΔSCF). The hole is spherical and has no spin, and the rest of the core is frozen. The runs are spin-polarised, with a free moment. The electron goes to the Fermi level. Our own classical correction, for a charge and its mirror image with the calculated dipole, takes out the repulsion of the hole's periodic images. Charges are Bader's, from critic2, and count the hole's own. They're only a rough guide to a shift, since a hole makes its atom's basin swell, and the border between two atoms of one element moves easily. So a species' gain of Bader electrons overstates what the hole draws from the slab, most of all where its atom is bonded to the surface. A bond here is a distance within about 0.4 Å of the sum of two covalent radii.", "scale": "The calculation gives only differences, so each functional is made to match one measured line of each element, which no shift depends on: N 1s at 405.52 eV in NH3 gas (as given by Jana and Herbert, 2023); Ni 2p3/2 at 852.8 eV from the Fermi level in NiAl (as given by Hsu et al., 1988).", "known_errors": "Our lab check was on faces of metals, clean and with atoms or small molecules. r²SCAN missed 19 measured shifts of the substrate's own top atoms by 0.07 eV on average, or 20% of their mean size (RPBE by 0.06 eV and PBEsol by 0.06 eV), and by 0.1 at most, and had the right sign in 15 of the 15 of 0.2 eV or more. It missed 34 binding energies by 0.20 eV on average, or 0.05% (RPBE by 0.26 eV and PBEsol by 0.27 eV), and by 0.7 at most. In a change of those from one species or surface to another it missed by 0.29 eV, or 23% of the changes' mean size. That met our own marks. The scale of Ni is set in a metallic crystal, and carries over to other materials less well. On such scales r²SCAN's binding energies of gases were off from measurements by -0.1 to +0.1 eV for Sn, -1.2 to -0.3 eV for Ti, -1.1 to -0.3 eV for Cr, +0.3 to +0.4 eV for Fe and +0.2 to +0.9 eV for Co (at most 0.3%), and no other element was tested. A distance between such a line and another element's has that error too, and shifts between like compounds should be surer. On the molecules by which we chose the PAW files, r²SCAN's shifts differed on average from those of all-electron PySCF, whose whole core relaxes, by 0.04 eV for N (1%; 8 molecules; 0.02 eV in the final-state part alone) and 0.08 eV for Ni (8%; 3 molecules; 0.23 eV in the final-state part alone). In tests on Al, Cu or Ru, a line moved by 0.02 eV on average and 0.07 at most with the holes twice as far apart, at the same coverage (6 holes, in PBEsol); by 0.01 eV on average and 0.02 at most with a finer k-mesh (6 holes, in PBEsol); by 0.04 eV on average and 0.14 at most with a cutoff of 600 eV and exact projectors (6 holes, in r²SCAN). At the top of a tall species the holes' distance moved one by 0.11 eV. No thicker slab of a metal was tested. No shift of a surface species from a free molecule was checked against measurements, and such a one also has the error of the face's vacuum level. The lines are for this coverage, and include the field of the species in the other cells. In three PBEsol tests outside metals, a quarter of the coverage moved a line by 0.14 to 0.37 eV, or 14 to 27% of the species' change to the vacuum level. A line also depends on its structure: bonds 0.02 Å shorter moved one molecule's Hf 4f by 0.22 eV.", "substrate": {"about": "Its own lines are of a hole in a supercell of 27 atoms of the bulk crystal, at the slab's calculated lattice. The scales' crystals have lattices of their own, so even a pure metal's line can differ a little from the one that sets its scale.", "binding_energy_eV": {"Ni 2p3/2": {"r²SCAN": 852.14, "RPBE": 852.08, "PBEsol": 852.1}}, "clean_face's_work_function_eV": {"r²SCAN": 4.94, "RPBE": 4.91, "PBEsol": 5.32}, "work_function_with_the_species_in_r²SCAN_eV": 4.04}, "lines": [{"line": "N 1s", "atom": "N1", "which_is": "N in NH2, bonded to 2 H, and to 2 Ni of the surface", "atoms_like_it_with_itself": 2, "bond_lengths_ang": {"H": [1.02, 1.02], "surface Ni": [1.93, 1.93]}, "height_over_the_clean_face's_outermost_heavy_atom_ang": 1.6, "binding_energy_eV": {"r²SCAN": 397.78, "RPBE": 397.88, "PBEsol": 397.95}, "shifts": [{"from": "free N2H4's N bonded to 2 H and N", "eV": {"r²SCAN": -3.24, "RPBE": -3.14, "PBEsol": -2.73}, "initial-state_part_in_r²SCAN_eV": 0.93, "final-state_part_in_r²SCAN_eV": -4.17}], "in_r²SCAN": {"bader_charge_without_and_with_the_hole_e": [-1.21, -1.21], "species'_gain_of_bader_electrons_with_the_hole": 0.6, "correction_for_the_hole's_images_already_included_eV": -0.01}}, {"line": "Ni 2p3/2", "atom": "Ni2", "which_is": "surface Ni bonded to 9 Ni, and to N of the species", "atoms_like_it_with_itself": 4, "bond_lengths_ang": {"Ni": "2.44 to 2.53", "species N": [1.93]}, "height_over_the_clean_face's_outermost_heavy_atom_ang": 0.1, "doubt": "The atom has a moment, so its measured line is split by the hole's spin, and this is only about the mean of those parts.", "binding_energy_eV": {"r²SCAN": 852.25, "RPBE": 852.17, "PBEsol": 852.19}, "shifts": [{"from": "the substrate's own line", "eV": {"r²SCAN": 0.11, "RPBE": 0.1, "PBEsol": 0.09}, "initial-state_part_in_r²SCAN_eV": -0.17, "final-state_part_in_r²SCAN_eV": 0.28}], "in_r²SCAN": {"bader_charge_without_and_with_the_hole_e": [0.18, 0.29], "moment_without_and_with_the_hole_muB": [0.71, 0.0], "correction_for_the_hole's_images_already_included_eV": 0.0}}], "agreement_of_the_functionals": {"shifts_whose_sign_they_agree_on": 1, "shifts_whose_sign_they_disagree_on": 0, "other_shifts_within_0.1_eV_of_zero_in_one_or_more": 1, "their_mean_span": "0.27 eV, or 16% of the shifts' mean size"}, "clean_face's_top_atoms'_binding_energies_in_r²SCAN_eV": ["Ni bonded to 9 Ni, 0.0 Å deep: 851.83", "Ni bonded to 12 Ni, 2.0 Å deep: 852.06"], "structure": {"about": "In Å, with z along the outward normal. The atoms with lines are numbered, and the rest of the species and the slab's nearest atoms follow.", "cell_ang": [[9.801, 0.0, 0.0], [-4.901, 8.488, 0.0], [0.0, 0.0, 19.0]], "atoms": ["N1 0.00 0.00 0.00", "Ni2 2.98 -5.36 -1.48", "N 2.45 -4.24 0.00", "H 3.17 -3.83 0.58", "H 1.76 -4.64 0.63", "H 0.72 0.41 0.58", "H -0.70 -0.40 0.63", "Ni -0.70 1.02 -1.48", "Ni 1.75 -3.23 -1.48", "Ni 0.53 -1.12 -1.48", "Ni 1.74 -7.48 -1.61", "Ni 3.00 -6.75 -3.52", "Ni 5.46 -5.34 -1.61", "Ni 0.48 -5.38 -1.64", "Ni 1.77 -4.63 -3.57", "Ni 4.26 -3.20 -1.64", "Ni 4.20 -4.65 -3.58", "Ni 6.71 -7.44 -1.64", "Ni 2.93 -9.63 -1.64", "Ni 5.42 -6.77 -3.58", "Ni 3.01 -1.09 -1.61", "Ni 0.54 -6.76 -3.59", "Ni 2.97 -2.52 -3.58"]}, "run_times": ["the ground state of a slab in VASP, in PBEsol and then RPBE and then r²SCAN (70 atoms): 6,556 s on 16 vCPUs (AMD EPYC).", "a core hole of a slab in VASP, in PBEsol and then RPBE and then r²SCAN, 2 runs (70 atoms): 4,097 to 5,252 s each on 16 vCPUs (AMD EPYC, Intel Xeon)."]}